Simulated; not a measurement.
{"formula": "BaIrTeO6", "space_group": "P312", "property": "phonon spectrum", "method": {"name": "harmonic phonons by finite displacements in r²SCAN", "program": "The DFT code for the forces and phonopy 4.13 for the dynamical matrices, with our own scripts for the force constants, their interpolation and the sums", "known_error": "In our tests of r²SCAN on magnetic insulators, mostly with a U, the highest optical frequency at Γ, without any longitudinal shift, was typically 1% from the measured one and at worst 35% (17 crystals), and the entropy, which lacks the spins' part, up to 22% too low (4). Those tests had phonopy's usual interpolation, and not this one, which hasn't been tested against measurement. It's least sure for the softest sound waves, which it can make too stiff or too soft, and so for the displacements, above all in layers, chains or molecules."}, "notes": ["The force constants are from frozen waves at 6 distinct wavevectors, on a superlattice that is at least 10 Å across.", "In its magnetic state the force constants repeat in a cell 2 times the primitive one, in which modes are counted.", "The LO–TO splitting is from Born charges and ε∞ found by perturbation theory with PBEsol+U, on the crystal as relaxed in PBEsol+U, with a U of 2.5 eV on Ir, so the longitudinal modes and the highest frequency are less sure than the rest.", "The modes are counted in a larger cell than the crystal's primitive one, and each wave holds several of the crystal's own. So Γ, the zone's boundary and a wave that doubles the cell are here the larger cell's, and no frequency counts as the crystal's value at one of those.", "The sums over the modes are given whether or not the crystal survives to each temperature, and leave out anharmonicity, thermal expansion and the spins' part.", "An instability between the calculated wavevectors could be missed, as could a weak one to a uniform strain.", "The Debye temperature is that of a Debye spectrum with the same mean frequency, and can lie far from the usual one, which rests on the sound waves.", "Wavevectors q are in the reciprocal axes of the conventional cell.", "The values leave out spin–orbit coupling.", "The remaining notes are on the crystal's structure and ground state.", "The magnetic orders were compared without spin–orbit coupling, which is strong on Ir, and can change which is lowest.", "r²SCAN can choose the wrong magnetic order, or give one to a crystal that really has none."], "caution": "The crystal's structure or ground state is in some doubt; see the notes after the results.", "values": {"has_imaginary_modes": false, "highest_frequency_cm-1": 692, "dispersion_in_the_larger_cell_cm-1": {"(ζ, 0, 0)": {"ζ = 0": [0, 0, 0, 46, 65, 78, 90, 100, 102, 104, 113, 121, 166, 174, 185, 199, 212, 213, 229, 237, 245, 246, 260, 277, 285, 288, 299, 317, 331, 342, 436, 460, 462, 495, 497, 509, 518, 535, 545, 560, 573, 574, 577, 580, 602, 611, 620, 621, 645, 660, 663, 670, 671, 682], "ζ = 1/4*": [31, 52, 61, 71, 82, 84, 88, 91, 103, 110, 113, 122, 153, 159, 189, 193, 200, 209, 219, 232, 244, 253, 260, 268, 272, 285, 313, 322, 332, 342, 439, 457, 471, 486, 497, 506, 519, 526, 555, 563, 568, 575, 580, 584, 601, 611, 616, 623, 648, 658, 662, 667, 672, 680], "ζ = 1/2": [45, 54, 60, 63, 80, 86, 98, 100, 103, 105, 114, 117, 166, 168, 181, 184, 201, 205, 225, 227, 236, 239, 254, 256, 265, 269, 321, 323, 343, 343, 449, 451, 473, 478, 502, 505, 516, 522, 561, 565, 572, 573, 581, 587, 604, 609, 615, 617, 652, 655, 660, 665, 673, 678]}, "(ζ, ζ, 0)": {"ζ = 0": [0, 0, 0, 46, 65, 78, 88, 101, 102, 103, 113, 121, 165, 174, 185, 202, 211, 213, 229, 237, 246, 246, 261, 277, 285, 289, 302, 314, 331, 341, 442, 460, 460, 495, 499, 513, 521, 534, 546, 558, 571, 573, 577, 577, 602, 606, 621, 621, 644, 659, 664, 669, 672, 682], "ζ = 1/3*": [57, 62, 64, 74, 78, 85, 96, 97, 100, 102, 108, 136, 146, 176, 184, 188, 189, 206, 214, 229, 244, 252, 259, 268, 276, 281, 315, 319, 332, 339, 433, 460, 470, 486, 497, 507, 519, 531, 559, 560, 570, 574, 577, 585, 599, 604, 613, 634, 648, 660, 663, 667, 673, 676], "ζ = 1/2": [45, 54, 60, 63, 80, 86, 98, 100, 103, 105, 114, 117, 166, 168, 181, 184, 201, 205, 225, 227, 236, 239, 254, 256, 265, 269, 321, 323, 343, 343, 449, 451, 473, 478, 502, 505, 516, 522, 561, 565, 572, 573, 581, 587, 604, 609, 615, 617, 652, 655, 660, 665, 673, 678]}, "(0, 0, ζ)": {"ζ = 0": [0, 0, 0, 46, 65, 78, 88, 90, 102, 103, 121, 149, 166, 175, 185, 198, 211, 213, 230, 238, 244, 250, 260, 277, 285, 288, 298, 304, 331, 341, 433, 458, 460, 463, 496, 503, 518, 527, 545, 549, 560, 574, 574, 578, 602, 603, 618, 641, 659, 661, 667, 671, 682, 684], "ζ = 1/4*": [31, 31, 53, 56, 68, 71, 82, 86, 101, 108, 116, 150, 167, 175, 187, 195, 208, 212, 231, 240, 245, 251, 260, 274, 285, 287, 298, 306, 330, 341, 434, 459, 464, 467, 495, 503, 517, 530, 542, 555, 561, 574, 578, 582, 599, 605, 611, 642, 657, 660, 664, 672, 679, 690], "ζ = 1/2": [49, 50, 55, 60, 74, 77, 82, 87, 100, 102, 113, 149, 169, 175, 189, 192, 206, 211, 234, 244, 246, 252, 259, 270, 285, 286, 298, 308, 329, 342, 434, 460, 466, 474, 495, 503, 517, 532, 540, 559, 562, 576, 578, 591, 594, 605, 609, 644, 654, 659, 659, 675, 678, 692]}}, "density_of_states": {"bin_width_cm-1": 40, "percent_of_modes": [1, 9, 10, 4, 6, 7, 9, 4, 5, 0, 1, 5, 6, 4, 10, 6, 10, 1]}, "mean_frequency_cm-1": 356, "mean_frequency_by_element_cm-1": {"Ba": 93, "Ir": 190, "Te": 243, "O": 446}, "debye_temperature_of_the_mean_frequency_K": 683, "widest_gap_cm-1": 89, "branch_groups": [{"branches": 26, "range_cm-1": [0, 290], "kinetic_energy_percent": {"O": 40, "Ba": 23, "Ir": 20, "Te": 17}}, {"branches": 4, "range_cm-1": [298, 343], "kinetic_energy_percent": {"O": 72, "Te": 22}}, {"branches": 24, "range_cm-1": [432, 692], "kinetic_energy_percent": {"O": 94}}], "zero_point_energy_meV_per_atom": 66.2, "vibrational_free_energy_meV_per_atom": {"50 K": 66, "100 K": 64, "200 K": 53, "298 K": 34, "600 K": -58, "1000 K": -235}, "vibrational_entropy_J_per_K_mol_atoms": {"50 K": 2.3, "100 K": 6.5, "200 K": 14.5, "298 K": 21.3, "600 K": 36.2, "1000 K": 48.3}, "isochoric_heat_capacity_J_per_K_mol_atoms": {"50 K": 4.0, "100 K": 8.5, "200 K": 15.0, "298 K": 18.9, "600 K": 23.1, "1000 K": 24.2}, "isochoric_specific_heat_at_298_K_J_per_g_K": 0.308, "mean_on_site_force_constant_N_per_m": {"Ba": 82, "Ir": 634, "Te": 635, "O": 219}, "rms_displacement_along_one_axis_at_298_K_Å": {"Ba": 0.095, "Ir": 0.07, "Te": 0.07, "O": 0.096}, "rms_displacement_along_one_axis_at_0_K_Å": {"Ba": 0.039, "Ir": 0.028, "Te": 0.03, "O": 0.057}, "rms_displacement_by_axis_at_298_K_Å": {"Ba": {"c": 0.079, "perpendicular to c": 0.102}, "Ir": {"c": 0.08, "perpendicular to c": 0.064}, "Te": {"c": 0.079, "perpendicular to c": 0.065}, "O": {"c": 0.101, "perpendicular to c": 0.094}}}, "structure": {"cell": {"a": 5.282, "c": 5.788}, "sites": [["Ba", "1a", 0, 0, 0], ["Ir", "1d", "1/3", "2/3", 0.5], ["Te", "1f", "2/3", "1/3", 0.5], ["O", "6l", 0.3815, 0.0069, 0.6884]], "relaxed_in": "r²SCAN", "starting_structure": "a calculated one from the Alexandria database"}, "ground_state": {"method": "r²SCAN", "program": "dft", "energy_above_hull_meV_per_atom": 25, "magnetic_order": "ferromagnetic", "kind_of_order_is_decided_in_this_method": false}, "notes_on_the_results": {"notes": ["For the interpolation, each force constant, apart from the dipoles' part, which is summed by Ewald's method, is shared among its pair's periodic images, with weights that fall as the seventh power of their distance, and the shares are then adjusted to meet Born and Huang's conditions of rotational invariance and zero stress. That leaves the modes at the superlattice's own wavevectors as they were calculated.", "At Γ the optical modes are at 46, 65, 78, 88, 90, 102, 103, 113, 121, 165, 174, 185, 198, 211, 213, 229, 237, 244, 246, 260, 277, 285, 288, 298, 304, 331, 341, 433, 458, 460, 463, 496, 499, 518, 525, 545, 547, 560, 573, 574, 577, 602, 602, 618, 621, 644, 659, 661, 668, 671 and 682 cm⁻¹. That is without the field of a longitudinal wave, with which the highest is 684 cm⁻¹.", "On the zone's boundary, where a wave doubles the cell, the lowest mode at each point is 45 cm⁻¹ at q = (1/4, 0, 1/4), 45 cm⁻¹ at q = (1/2, 0, 0), 49 cm⁻¹ at q = (0, 0, 1/2), 53 cm⁻¹ at q = (1/4, 1/4, 1/4) and 70 cm⁻¹ at q = (1/2, −1/4, 1/4). The softest has 37% of its kinetic energy on Ir, 23% on Te, 22% on O and 19% on Ba. O moves furthest.", "The forces are those of its calculated ferromagnetic order at 0 K.", "The dispersion's lines are in the reciprocal axes of the conventional cell, and run from Γ up to the wave that doubles the cell in which modes are counted, so each point also has the modes that are folded onto it. A point with * is interpolated, which is least sure for the lowest branches, and can make a real mode imaginary, or an imaginary one real. At ζ = 0 the longitudinal modes have their shift for that direction. The moments make some equivalent directions unlike. Each line is only one of those, and its indices don't say which.", "The remaining notes are on the crystal's structure and ground state.", "The magnetic order is undecided, since an order that lay near or below parallel spins in rougher runs has no final run on this structure.", "A distortion to a lower symmetry strains the crystal by up to 0.9% and shifts atoms by up to 0.07 Å, which is averaged out in the structure that is given.", "Without a U, the gap in r²SCAN of a compound with moments on an open d shell can be several times too narrow."]}, "run_times": {"this_property": ["r²SCAN single point, 247 runs (spin-polarised): from 37 s (18 atoms, 256 k-points) to 2.9 min (36 atoms, 128 k-points) on 16 vCPUs, summing to 8.1 h.", "PBEsol+U single point, 2 runs (36 atoms, 18 k-points, spin-polarised): 43 to 48 s each on 4 vCPUs (AMD EPYC).", "PBEsol+U single point, 2 runs (spin-polarised): 20 s (18 atoms, 147 k-points) and 62 s (36 atoms, 96 k-points) on 16 vCPUs (AMD EPYC).", "PBEsol+U search for the lowest filling of the orbitals (36 atoms, 9 k-points, spin-polarised, light settings): 3.5 min on 4 vCPUs (AMD EPYC).", "PBEsol+U relaxation, 2 runs (36 atoms, spin-polarised): 59 s (75 k-points, 2 steps) and 1.9 min (45 k-points, 11 steps) on 16 vCPUs (AMD EPYC).", "PBEsol+U single point with band energies, 3 runs (18 atoms, 147 k-points, spin-polarised): from 23 s (bands at 17 k-points) to 42 s (bands at 145 k-points) on 16 vCPUs (AMD EPYC), summing to 91 s.", "PBEsol+U DFPT permittivity and Born charges with their ground state (18 atoms, 147 k-points, further k-points of its own for the field's response, spin-polarised): 2.0 min on 16 vCPUs (AMD EPYC).", "phonopy, phonon spectrum and thermal properties from given force constants (18 atoms): 6 s on 4 vCPUs (AMD EPYC).", "phonopy, phonon spectrum and thermal properties from given force constants (18 atoms): 55 s on 1 vCPU (Intel Xeon).", "phonopy, phonon density of states from given force constants (18 atoms): 18 s on 1 vCPU (Intel Xeon).", "phonopy, phonon dispersion from given force constants (18 atoms): 1 s on 1 vCPU (Intel Xeon).", "Together these used 131 vCPU-hours."]}}